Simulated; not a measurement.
{"series": "added O, on bare Cu(111)", "what_changes": "the coverage", "about": "These values are gathered from the members' own records, and the series may have further members that aren't given here. A pair of members is compared in the methods that have both. The methods disagree on it if two put it in opposite orders, each by more than any stated margin, and it's otherwise too close to tell if one is within that margin. Signs are counted likewise. A percentage is null where the mean size is within the margin. Agreement between methods doesn't show that they're right.", "quantities": [{"quantity": "the mean energy of 1/2 O₂(g) → O(surface), in eV", "methods_and_checks": ["r²SCAN+rVV10, on the lowest structures that a search on learned potentials and DFT's relaxations found. A mean or a change counts from the starting surface. RPBE and rev-vdW-DF2 are single points on the r²SCAN+rVV10 structures and lattice, and of those only rev-vdW-DF2 has dispersion. The cell keeps the untreated lattice, so a modified layer can be strained. Energies have no zero-point, thermal or spin–orbit terms, and none is a barrier. Against measurements, r²SCAN+rVV10 overbound atoms on metals by a mean 12% of their bonds (28% for halogens), where RPBE erred by 5%, and its shifts of levels were off by 38%. Both missed our marks."], "members": [{"member": "1.5 per nm², or 1/12 for each (1×1) cell of the unreconstructed face", "note": "The added atoms lie on the surface, and break none of its back bonds.", "r²SCAN+rVV10": -1.88, "RPBE": -1.15, "rev-vdW-DF2": -1.65}, {"member": "4.6 per nm², or 1/4 for each (1×1) cell of the unreconstructed face", "note": "The added atoms lie on the surface, and break none of its back bonds.", "r²SCAN+rVV10": -1.89, "RPBE": -1.18, "rev-vdW-DF2": -1.66}, {"member": "6.1 per nm², or 1/3 for each (1×1) cell of the unreconstructed face", "note": "The added atoms lie on the surface, and break none of its back bonds.", "r²SCAN+rVV10": -1.78, "RPBE": -1.08, "rev-vdW-DF2": -1.56}, {"member": "9.1 per nm², or 1/2 for each (1×1) cell of the unreconstructed face", "note": "Back bonds broken in the cell: 29. Added atoms that lie beneath a neighbour: 3. Atoms other than H, N, O, S and halogens that lie over 1.2 Å from the starting places that they best match: 9 Cu (up to 2.0 Å; 3 lifted by over 1.5 Å, and at most 1.9). With so many moved, another matching of the atoms could give far fewer broken and new bonds. New bonds among the surface's own atoms: 10 Cu–Cu.", "r²SCAN+rVV10": -1.7, "RPBE": -1.13, "rev-vdW-DF2": -1.58}, {"member": "13.7 per nm², or 3/4 for each (1×1) cell of the unreconstructed face", "note": "Back bonds broken in the cell: 36. Added atoms that lie beneath a neighbour: 7. Atoms other than H, N, O, S and halogens that lie over 1.2 Å from the starting places that they best match: 5 Cu (up to 2.7 Å; 4 lifted by over 1.5 Å, and at most 2.4). New bonds among the surface's own atoms: 3 Cu–Cu. Its own record lists a doubt.", "r²SCAN+rVV10": -1.61, "RPBE": -0.98, "rev-vdW-DF2": -1.46}, {"member": "18.2 per nm², or 1 for each (1×1) cell of the unreconstructed face", "note": "Back bonds broken in the cell: 45. Added atoms that lie beneath a neighbour: 11. Atoms other than H, N, O, S and halogens that lie over 1.2 Å from the starting places that they best match: 8 Cu (up to 3.4 Å; 4 lifted by over 1.5 Å, and at most 2.9). With so many moved, another matching of the atoms could give far fewer broken and new bonds. New bonds among the surface's own atoms: 5 Cu–Cu. Its own record lists a doubt.", "r²SCAN+rVV10": -1.54, "RPBE": -0.89, "rev-vdW-DF2": -1.38}, {"member": "27.3 per nm², or 3/2 for each (1×1) cell of the unreconstructed face", "note": "Back bonds broken in the cell: 77. Added atoms that lie beneath a neighbour: 14. Atoms other than H, N, O, S and halogens that lie over 1.2 Å from the starting places that they best match: 19 Cu (up to 3.6 Å; 12 lifted by over 1.5 Å, and at most 3.6). With so many moved, another matching of the atoms could give far fewer broken and new bonds. New bonds among the surface's own atoms: 14 Cu–Cu. Its own record lists a doubt.", "r²SCAN+rVV10": -1.5, "RPBE": -0.87, "rev-vdW-DF2": -1.34}], "agreement": {"margin": 0.03, "all methods": {"on_each_member's_sign": {"agree": 7, "disagree": 0}, "on_each_pair's_order": {"agree": 17, "disagree": 1, "too_close_to_tell": 3}}, "RPBE against r²SCAN+rVV10": {"on_each_member's_sign": {"agree": 7, "disagree": 0}, "on_each_pair's_order": {"agree": 17, "disagree": 1, "too_close_to_tell": 3}, "mean_difference": 0.66, "mean_absolute_difference_as_percent_of_the_mean_size": 38.8, "mean_absolute_difference_in_changes_between_members_as_percent_of_their_mean_size": 35.1}, "rev-vdW-DF2 against r²SCAN+rVV10": {"on_each_member's_sign": {"agree": 7, "disagree": 0}, "on_each_pair's_order": {"agree": 19, "disagree": 0, "too_close_to_tell": 2}, "mean_difference": 0.181, "mean_absolute_difference_as_percent_of_the_mean_size": 10.7, "mean_absolute_difference_in_changes_between_members_as_percent_of_their_mean_size": 27.2}}}, {"quantity": "the change of the work function, in eV", "methods_and_checks": [{"for": ["1.5 per nm², or 1/12 for each (1×1) cell of the unreconstructed face", "4.6 per nm², or 1/4 for each (1×1) cell of the unreconstructed face", "6.1 per nm², or 1/3 for each (1×1) cell of the unreconstructed face"], "about": "r²SCAN+rVV10, on the lowest structures that a search on learned potentials and DFT's relaxations found. A mean or a change counts from the starting surface. RPBE and rev-vdW-DF2 are single points on the r²SCAN+rVV10 structures and lattice, and of those only rev-vdW-DF2 has dispersion. The cell keeps the untreated lattice, so a modified layer can be strained. Energies have no zero-point, thermal or spin–orbit terms, and none is a barrier. Against measurements, r²SCAN+rVV10 overbound atoms on metals by a mean 12% of their bonds (28% for halogens), where RPBE erred by 5%, and its shifts of levels were off by 38%. Both missed our marks."}, {"for": ["9.1 per nm², or 1/2 for each (1×1) cell of the unreconstructed face", "13.7 per nm², or 3/4 for each (1×1) cell of the unreconstructed face", "18.2 per nm², or 1 for each (1×1) cell of the unreconstructed face", "27.3 per nm², or 3/2 for each (1×1) cell of the unreconstructed face"], "about": "r²SCAN+rVV10, on the lowest structures that a search on learned potentials and DFT's relaxations found. A mean or a change counts from the starting surface. RPBE and rev-vdW-DF2 are single points on the r²SCAN+rVV10 structures and lattice, and of those only rev-vdW-DF2 has dispersion. The cell keeps the untreated lattice, so a modified layer can be strained. Energies have no zero-point, thermal or spin–orbit terms, and none is a barrier. Against measurements, r²SCAN+rVV10 overbound atoms on metals by a mean 12% of their bonds (28% for halogens), where RPBE erred by 5%, and its shifts of levels were off by 38%. Both missed our marks. A rebuilt layer's shift of levels depends on the structure that its search ended in, which all the methods share. In 76 such layers a second search moved it by a mean 22% (0.24 eV) in r²SCAN+rVV10, and by up to 2 eV, with a change of sign. It moved 78 plain overlayers' shifts by a mean 4%, and seven of those by 0.05 to 0.5 eV."}], "members": [{"member": "1.5 per nm², or 1/12 for each (1×1) cell of the unreconstructed face", "r²SCAN+rVV10": 0.29, "RPBE": 0.28, "rev-vdW-DF2": 0.3}, {"member": "4.6 per nm², or 1/4 for each (1×1) cell of the unreconstructed face", "r²SCAN+rVV10": 0.83, "RPBE": 0.8, "rev-vdW-DF2": 0.83}, {"member": "6.1 per nm², or 1/3 for each (1×1) cell of the unreconstructed face", "r²SCAN+rVV10": 1.5, "RPBE": 1.41, "rev-vdW-DF2": 1.45}, {"member": "9.1 per nm², or 1/2 for each (1×1) cell of the unreconstructed face", "r²SCAN+rVV10": -0.14, "RPBE": -0.15, "rev-vdW-DF2": -0.07}, {"member": "13.7 per nm², or 3/4 for each (1×1) cell of the unreconstructed face", "note": "Its own record lists a doubt.", "r²SCAN+rVV10": 0.28, "RPBE": 0.27, "rev-vdW-DF2": 0.35}, {"member": "18.2 per nm², or 1 for each (1×1) cell of the unreconstructed face", "note": "Its own record lists a doubt.", "r²SCAN+rVV10": 0.16, "RPBE": 0.15, "rev-vdW-DF2": 0.21}, {"member": "27.3 per nm², or 3/2 for each (1×1) cell of the unreconstructed face", "note": "Its own record lists a doubt.", "r²SCAN+rVV10": 0.55, "RPBE": 0.54, "rev-vdW-DF2": 0.62}], "agreement": {"margin": 0.03, "all methods": {"on_each_member's_sign": {"agree": 7, "disagree": 0}, "on_each_pair's_order": {"agree": 20, "disagree": 0, "too_close_to_tell": 1}}, "RPBE against r²SCAN+rVV10": {"on_each_member's_sign": {"agree": 7, "disagree": 0}, "on_each_pair's_order": {"agree": 20, "disagree": 0, "too_close_to_tell": 1}, "mean_difference": -0.0243, "mean_absolute_difference_as_percent_of_the_mean_size": 4.5, "mean_absolute_difference_in_changes_between_members_as_percent_of_their_mean_size": 4.3}, "rev-vdW-DF2 against r²SCAN+rVV10": {"on_each_member's_sign": {"agree": 7, "disagree": 0}, "on_each_pair's_order": {"agree": 20, "disagree": 0, "too_close_to_tell": 1}, "mean_difference": 0.0314, "mean_absolute_difference_as_percent_of_the_mean_size": 8.5, "mean_absolute_difference_in_changes_between_members_as_percent_of_their_mean_size": 8.6}}}, {"quantity": "the energy to take off Cu(g), in eV", "methods_and_checks": ["r²SCAN+rVV10. Each value is one local removal from the lowest structure that a search found, with ligands from within 5 Å. What stays behind was only relaxed, so a value is an upper bound, and can jump by several eV between members with the atom that was within reach and how well its hole heals. All the methods share those structures, so their agreement doesn't make such a jump a trend in etching. None has been checked against a measurement. RPBE and rev-vdW-DF2 are single points on the r²SCAN+rVV10 structures and lattice, and of those only rev-vdW-DF2 has dispersion. The cell keeps the untreated lattice, so a modified layer can be strained. Energies have no zero-point, thermal or spin–orbit terms, and none is a barrier."], "members": [{"member": "1.5 per nm², or 1/12 for each (1×1) cell of the unreconstructed face", "note": "Bonds cut: 9 Cu–Cu and 1 Cu–O.", "r²SCAN+rVV10": 5.35, "RPBE": 4.08, "rev-vdW-DF2": 4.65}, {"member": "4.6 per nm², or 1/4 for each (1×1) cell of the unreconstructed face", "note": "Bonds cut: 9 Cu–Cu and 1 Cu–O. With the rest in its lowest known form it would be 5.07 eV in r²SCAN+rVV10.", "r²SCAN+rVV10": 5.24, "RPBE": 3.78, "rev-vdW-DF2": 4.49}, {"member": "6.1 per nm², or 1/3 for each (1×1) cell of the unreconstructed face", "note": "Bonds cut: 9 Cu–Cu and 1 Cu–O.", "r²SCAN+rVV10": 4.89, "RPBE": 3.42, "rev-vdW-DF2": 4.15}, {"member": "9.1 per nm², or 1/2 for each (1×1) cell of the unreconstructed face", "note": "Bonds cut: 7 Cu–Cu and 1 Cu–O.", "r²SCAN+rVV10": 4.29, "RPBE": 3.09, "rev-vdW-DF2": 3.74}, {"member": "13.7 per nm², or 3/4 for each (1×1) cell of the unreconstructed face", "note": "Bonds cut: 5 Cu–Cu and 3 Cu–O. Its own record lists a doubt.", "r²SCAN+rVV10": 4.38, "RPBE": 3.22, "rev-vdW-DF2": 3.85}, {"member": "18.2 per nm², or 1 for each (1×1) cell of the unreconstructed face", "note": "Bonds cut: 2 Cu–O and 4 Cu–Cu. Its own record lists a doubt.", "r²SCAN+rVV10": 4.51, "RPBE": 2.97, "rev-vdW-DF2": 3.79}, {"member": "27.3 per nm², or 3/2 for each (1×1) cell of the unreconstructed face", "note": "Bonds cut: 5 Cu–Cu and 2 Cu–O. Its own record lists a doubt.", "r²SCAN+rVV10": 4.4, "RPBE": 3.38, "rev-vdW-DF2": 3.99}], "agreement": {"margin": 0.03, "all methods": {"on_each_member's_sign": {"agree": 7, "disagree": 0}, "on_each_pair's_order": {"agree": 17, "disagree": 3, "too_close_to_tell": 1}}, "RPBE against r²SCAN+rVV10": {"on_each_member's_sign": {"agree": 7, "disagree": 0}, "on_each_pair's_order": {"agree": 17, "disagree": 3, "too_close_to_tell": 1}, "mean_difference": -1.3, "mean_absolute_difference_as_percent_of_the_mean_size": 27.6, "mean_absolute_difference_in_changes_between_members_as_percent_of_their_mean_size": 45.3}, "rev-vdW-DF2 against r²SCAN+rVV10": {"on_each_member's_sign": {"agree": 7, "disagree": 0}, "on_each_pair's_order": {"agree": 18, "disagree": 2, "too_close_to_tell": 1}, "mean_difference": -0.629, "mean_absolute_difference_as_percent_of_the_mean_size": 13.3, "mean_absolute_difference_in_changes_between_members_as_percent_of_their_mean_size": 29.9}}}, {"quantity": "the energy to take off CuO(g), in eV", "methods_and_checks": ["r²SCAN+rVV10. Each value is one local removal from the lowest structure that a search found, with ligands from within 5 Å. What stays behind was only relaxed, so a value is an upper bound, and can jump by several eV between members with the atom that was within reach and how well its hole heals. All the methods share those structures, so their agreement doesn't make such a jump a trend in etching. None has been checked against a measurement. RPBE and rev-vdW-DF2 are single points on the r²SCAN+rVV10 structures and lattice, and of those only rev-vdW-DF2 has dispersion. The cell keeps the untreated lattice, so a modified layer can be strained. Energies have no zero-point, thermal or spin–orbit terms, and none is a barrier."], "members": [{"member": "1.5 per nm², or 1/12 for each (1×1) cell of the unreconstructed face", "note": "Bonds cut: 9 Cu–Cu and 3 Cu–O. It had none of its 1 ligand, and took 1 from other atoms.", "r²SCAN+rVV10": 6.44, "RPBE": 4.59, "rev-vdW-DF2": 5.65}, {"member": "4.6 per nm², or 1/4 for each (1×1) cell of the unreconstructed face", "note": "Bonds cut: 9 Cu–Cu and 3 Cu–O. It had none of its 1 ligand, and took 1 from other atoms.", "r²SCAN+rVV10": 5.91, "RPBE": 4.09, "rev-vdW-DF2": 5.16}, {"member": "6.1 per nm², or 1/3 for each (1×1) cell of the unreconstructed face", "note": "Bonds cut: 9 Cu–Cu and 2 Cu–O. It had 1 of its 1 ligand already.", "r²SCAN+rVV10": 5.99, "RPBE": 4.1, "rev-vdW-DF2": 5.21}, {"member": "9.1 per nm², or 1/2 for each (1×1) cell of the unreconstructed face", "note": "Bonds cut: 7 Cu–Cu and 4 Cu–O. It had 1 of its 1 ligand already.", "r²SCAN+rVV10": 5.42, "RPBE": 3.6, "rev-vdW-DF2": 4.77}, {"member": "13.7 per nm², or 3/4 for each (1×1) cell of the unreconstructed face", "note": "Bonds cut: 5 Cu–Cu and 4 Cu–O. It had 1 of its 1 ligand already. Its own record lists a doubt.", "r²SCAN+rVV10": 5.67, "RPBE": 3.8, "rev-vdW-DF2": 4.94}, {"member": "18.2 per nm², or 1 for each (1×1) cell of the unreconstructed face", "note": "Bonds cut: 2 Cu–Cu and 6 Cu–O. It had 1 of its 1 ligand already. Its own record lists a doubt.", "r²SCAN+rVV10": 6.15, "RPBE": 3.84, "rev-vdW-DF2": 5.29}, {"member": "27.3 per nm², or 3/2 for each (1×1) cell of the unreconstructed face", "note": "Bonds cut: 2 Cu–Cu and 4 Cu–O. It had 1 of its 1 ligand already. Its own record lists a doubt.", "r²SCAN+rVV10": 5.97, "RPBE": 4.11, "rev-vdW-DF2": 5.23}], "agreement": {"margin": 0.03, "all methods": {"on_each_member's_sign": {"agree": 7, "disagree": 0}, "on_each_pair's_order": {"agree": 15, "disagree": 3, "too_close_to_tell": 3}}, "RPBE against r²SCAN+rVV10": {"on_each_member's_sign": {"agree": 7, "disagree": 0}, "on_each_pair's_order": {"agree": 15, "disagree": 3, "too_close_to_tell": 3}, "mean_difference": -1.92, "mean_absolute_difference_as_percent_of_the_mean_size": 32.3, "mean_absolute_difference_in_changes_between_members_as_percent_of_their_mean_size": 39.8}, "rev-vdW-DF2 against r²SCAN+rVV10": {"on_each_member's_sign": {"agree": 7, "disagree": 0}, "on_each_pair's_order": {"agree": 20, "disagree": 0, "too_close_to_tell": 1}, "mean_difference": -0.757, "mean_absolute_difference_as_percent_of_the_mean_size": 12.8, "mean_absolute_difference_in_changes_between_members_as_percent_of_their_mean_size": 19.3}}}]}